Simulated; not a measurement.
{"formula": "V2GeC", "space_group": "P6_3/mmc", "property": "relaxed structure and ground state", "method": {"name": "PBE0", "program": "dft", "in_general": "The crystal is relaxed with density functional theory in a plane-wave PAW code, using PBE0, a hybrid functional with a quarter of exact exchange, with spin. DFT starts from a learned potential's guess (PET-MAD or PET-OMat) where that lies near the starting structure, and from the starting structure too where the guess goes far. A few collinear magnetic orders are tried wherever a moment survives, and the relaxation keeps the starting symmetry unless such an order lowers it. All this is at 0 K, for perfectly ordered crystals, without zero-point energy, spin–orbit coupling, a Hubbard U or long-range dispersion forces. Here r²SCAN relaxes each crystal first and searches its magnetic orders. PBE0 then relaxes it again on a coarser k-mesh, and its energy is corrected to the usual mesh by the change that r²SCAN shows between the two. In HSE06, where we tested it, that leaves an error of about 2 meV per atom in an insulator, and up to 20 in a metal. Where both functionals give a crystal no moments and a gap of over 0.15 eV, and r²SCAN shows that the coarser mesh displaces its structure, that is corrected in the same way."}, "notes": ["PBE0 began from r²SCAN's result, and ran on a coarser k-mesh. Its energy is corrected to the usual mesh by the change that r²SCAN shows between the two, which in a metal leaves it uncertain by 5 to 20 meV per atom."], "structure": {"cell": {"a": 2.985, "c": 11.86}, "sites": [["V", "4f", "1/3", "2/3", 0.5891], ["Ge", "2c", "1/3", "2/3", 0.25], ["C", "2a", 0, 0, 0]], "relaxed_in": "PBE0", "starting_structure": "a calculated one from the Materials Project", "before_relaxation": {"space_group": "P6_3/mmc", "cell": {"a": 3.005, "c": 12.024}, "sites": [["V", "4f", "1/3", "2/3", 0.5892], ["Ge", "2c", "1/3", "2/3", 0.25], ["C", "2a", 0, 0, 0]]}}, "values": {"volume_Å3_per_atom": 11.44, "density_g_per_cm3": 6.77, "formation_energy_eV_per_atom": -0.571, "band_gap_eV": 0.0, "magnetic_order": "none"}, "notes_on_the_results": {"notes": ["Relaxed V₂GeC: space group P6_3/mmc, 8 atoms in the primitive cell, 11.44 Å³ per atom, 6.77 g/cm³", "Neighbours: V has 3 C at 2.02 Å, 3 Ge at 2.57 Å and 9 V (3 at 2.73 and 6 at 2.98 Å). Ge has 6 V at 2.57 Å and 6 Ge at 2.98 Å. C has 6 V at 2.02 Å [CV₆ octahedron, angles 85 to 95°].", "Formation energy: −0.571 eV per atom, from bcc V (space group Im-3m, ferromagnetic in the lowest state that our search found in PBE0, unlike the real metal), Ge (space group Fd-3m) and graphite (space group P6_3/mmc).", "Magnetism: no moments. No lower state with moments came from a search in r²SCAN, or from a start with high spins in PBE0.", "r²SCAN had relaxed the crystal to 11.73 Å³ per atom.", "Band gap (PBE0): none, so it is a metal."]}, "run_times": {"this_calculation": ["r²SCAN single point, 11 runs (8 atoms): from 3 s (128 k-points) to 15 s (432 k-points, spin-polarised, light settings) on 4 vCPUs, summing to 88 s.", "r²SCAN single point, 2 runs (16 atoms, 216 k-points, spin-polarised, light settings): 4 to 5 s each on 16 vCPUs (AMD EPYC).", "r²SCAN relaxation (8 atoms, 441 k-points, 5 steps): 8 s on 4 vCPUs (Intel Xeon 6975P-C).", "PBE0 single point, 3 runs (8 atoms, 128 k-points): from 22 s to 98 s (spin-polarised) on 16 vCPUs (AMD EPYC), summing to 2.8 min.", "PBE0 relaxation (8 atoms, 128 k-points, 5 steps): 66 s on 16 vCPUs (AMD EPYC).", "Together these used 71 vCPU-minutes."]}}